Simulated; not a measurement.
{"formula": "ScNi2Ga", "space_group": "Fm-3m", "property": "surface energy and work function", "of": {"face": "(1 1 1)", "termination": "half a plane of Sc, with Ni at 0.86 Å beneath it as cut"}, "method": {"name": "r²SCAN on a slab", "program": "dft", "known_error": "In our r²SCAN tests, work functions were 0.2 eV too low on average and up to 0.7 (37 faces of 16 crystals), and five elements' mean surface energies within 21% of measurement; compounds' are untested."}, "notes": ["The slab has no spin, so any moment that Ni would take up at the face is left out.", "The surface stress is rough: in our test on one face of a metal, it went from 0.8 to 1.9 N/m with the mesh and the thickness.", "The cut leaves half of one plane on each side, and a face that ends in a whole plane can have very different values.", "The cut breaks 25.8 Sc–Ni (2.59 Å), 19.3 Ni–Ni (2.99 Å), 19.3 Sc–Ga (2.99 Å) and 12.9 Ni–Ga (2.59 Å) bonds per nm², for the two new faces together.", "The slab is bare and stoichiometric. A learned potential (PET-OMat) chose its cut and starting positions, from which r²SCAN relaxed it. A reconstruction may have been missed, and no other thickness was tried.", "The remaining notes are on the crystal's structure and ground state.", "A real form can lie above another if it is made at high pressure or temperature. DFT can also misrank two forms, as r²SCAN puts rutile above anatase, and hcp Co above bcc."], "caution": "Some of these results are doubtful; see the notes after them.", "values": {"surface_energy_J_per_m2": 1.84, "work_function_eV": 2.89, "tensile_surface_stress_averaged_over_directions_N_per_m": 4.7, "outer_atoms_move_out_from_slab_middle_A": {"Sc": -0.03}}, "structure": {"cell": {"a": 5.987}, "sites": [["Sc", "4a", 0, 0, 0], ["Ni", "8c", 0.25, 0.25, 0.25], ["Ga", "4b", 0.5, 0.5, 0.5]], "relaxed_in": "r²SCAN", "starting_structure": "a measured one from the Crystallography Open Database", "slab": {"atoms": 40, "thickness_A": 17.3, "surface_cell": {"a": 4.23, "b": 7.33, "gamma": 90.0}}}, "ground_state": {"method": "r²SCAN", "program": "dft", "energy_above_hull_meV_per_atom": 26, "magnetic_order": "none"}, "notes_on_the_results": {"notes": ["Relaxing moves Ni atoms by up to 1.2 Å, so the values are of a face that has rearranged, and may no longer end as it was cut.", "Another cut of this face gives 1.73 J/m², as the mean of its two sides.", "The remaining notes are on the crystal's structure and ground state.", "Another structure of this formula, one from OQMD in space group P6_3/mmc, lies 7 meV per atom below the crystal."]}, "run_times": {"this_property": ["The learned potential PET-OMat, first guess at the structure, which DFT may not use (4 atoms): 10 s on 4 vCPUs (AMD EPYC).", "The learned potential PET-OMat, screening and relaxations of candidate slabs, 3 runs (at most 112 atoms): from 35 s (1 face) to 2.3 min (7 faces) on 16 vCPUs (AMD EPYC), summing to 3.8 min.", "r²SCAN relaxation in a fixed cell, 5 runs (cell with vacuum): from 15 s (20 atoms, 81 k-points, 4 steps) to 78 s (40 atoms, 45 k-points, 5 steps) on 16 vCPUs (AMD EPYC), summing to 3.7 min.", "r²SCAN single point, 7 runs: from 22 s (20 atoms, 169 k-points, cell with vacuum) to 97 s (40 atoms, 104 k-points, cell with vacuum) on 16 vCPUs (AMD EPYC), summing to 5.2 min.", "r²SCAN single point, 3 runs (4 atoms): from 26 s (3,211 k-points) to 53 s (4,030 k-points) on 4 vCPUs (AMD EPYC), summing to 1.8 min.", "Together these used 3.5 vCPU-hours.", "These runs were for 5 cuts of its faces together."]}}